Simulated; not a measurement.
{"formula": "HfP", "space_group": "P6_3/mmc", "property": "electron–phonon coupling and superconductivity", "method": {"name": "Harmonic phonons and their coupling to the electrons by linear response in r²SCAN, without spin–orbit coupling, and then the isotropic Eliashberg equations, with an assumed μ* of 0.13, the conventional value (arXiv:cond-mat/9604124), which we take at the phonons' root mean square energy", "program": "dft", "known_error": "In our tests on 39 superconductors it gave 0.3 to 5.5 times the measured transition temperature, and typically 1.3 times, on 20 its λ was typically 1.5 times the value inferred from experiment, and a few metals that hardly superconduct, or don't, got transitions of up to 12 K."}, "notes": ["The mesh of phonons stands for a supercell 12 Å wide. The electrons' smearing of 0.4 eV, with which the phonons were calculated, can hide a weak charge-density wave. For the sums over the Fermi surface, the phonons and their coupling were interpolated onto a much denser mesh.", "A transition temperature of zero means that none was found down to 0.1 K."], "caution": "Some of these results are doubtful; see the notes after them.", "values": {"electron_phonon_coupling_lambda": 0.26, "lambda_by_the_element_that_moves": {"Hf": 0.19, "P": 0.07}, "three_lowest_branches_share_of_lambda_percent": 21, "most_strongly_coupled_share_of_the_zone_that_gives_half_of_lambda_percent": 25, "superconducting_temperature_K": 0.0, "superconducting_temperature_at_other_mu_star_K": {"0.10": 0, "0.16": 0}, "superconducting_temperature_anisotropic_K": 0.0, "sommerfeld_coefficient_with_phonon_enhancement_mJ_per_K2_per_mol_of_formula_units": 1.7, "states_of_both_spins_at_fermi_level_per_eV_per_atom": 0.28, "plasma_energy_eV": 3.3, "root_mean_square_fermi_speed_1e6_m_per_s": 0.52, "coupling_weighted_logarithmic_mean_phonon_energy_meV": 16, "coupling_weighted_root_mean_square_phonon_energy_meV": 24, "lambda_times_mean_square_phonon_energy_meV2": 150, "phonon_energy_below_which_half_of_lambda_lies_meV": 14, "highest_phonon_energy_meV": 51}, "structure": {"cell": {"a": 3.665, "c": 12.348}, "sites": [["Hf", "4f", "1/3", "2/3", 0.6163], ["P", "2a", 0, 0, 0], ["P", "2c", "1/3", "2/3", 0.25]], "relaxed_in": "r²SCAN", "starting_structure": "a calculated one from the Materials Project"}, "ground_state": {"method": "r²SCAN", "program": "dft", "energy_above_hull_meV_per_atom": 0, "magnetic_order": "none"}, "notes_on_the_results": {"notes": ["With an eighth of the points on the mesh for the Fermi surface, λ comes out 1% lower. The full mesh's density of states is within 3% of the converged one. The phonons' own mesh wasn't refined. At q = (0, 0, 0.5) and q = (0.5, 0, 0.5) in the reciprocal axes of the cell that is given, where a distortion would double the primitive cell, the phonons are merely interpolated, so an instability there could be missed."]}, "run_times": {"this_property": ["r²SCAN single point, 2 runs (8 atoms): 9 s (98 k-points) and 14 s (784 k-points) on 4 vCPUs.", "r²SCAN relaxation (8 atoms, 300 k-points, 3 steps): 12 s on 4 vCPUs (AMD EPYC).", "r²SCAN DFPT electron–phonon coupling with its ground state, Boltzmann resistivity and Eliashberg equations (8 atoms, 432 k-points, 16-point q-mesh, 8,192-point fine k- and q-mesh): 32 min on 60 vCPUs (Intel Xeon).", "Together these used 32 vCPU-hours."]}}